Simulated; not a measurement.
{"formula": "RhI2Br", "space_group": "C2/m", "property": "relaxed structure and formation energy", "method": {"name": "r²SCAN+rVV10", "program": "dft", "known_error": "On layered crystals in our tests, it missed measured formation enthalpies by 0.08 eV per atom and volumes by 1.9% on average. Its competing phases and elements may have used any of our builds. Put on one zero, their energies agreed within 0.13 meV per atom in nine of ten, but about one magnetic run in fifty ended in another state."}, "notes": ["The values with spin–orbit coupling rest on a further run, with no atom moved. All the others leave it out.", "The hull is built from a list of measured and predicted phases of these elements, in the same method. Most of those were relaxed by a learned potential and then loosely by DFT, which in a few left the potential's cell as it was.", "In our tests the cohesive energies of 22 transition metals missed by 0.4 eV per atom on average, and a compound carries its elements' errors in proportion.", "The formation energy is relative to fcc Rh, solid I₂ and solid Br₂.", "Our list of phases has no other structure of this formula, so none was compared."], "caution": "Some of these results are doubtful; see the notes after them.", "values": {"formation_energy_eV_per_atom": -0.421, "energy_above_hull_meV_per_atom": 4, "cohesive_energy_eV_per_atom": 2.97, "band_gap_eV": 1.04, "gap_is_direct": false, "least_direct_gap_eV": 1.22, "density_g_per_cm3": 5.92, "volume_Å3_per_atom": 30.6, "magnetic_order": "none", "formation_energy_with_spin_orbit_eV_per_atom": -0.411, "band_gap_with_spin_orbit_eV": 1.03, "least_direct_gap_with_spin_orbit_eV": 1.18, "dimensions_of_bonding": 2, "is_polar": false, "nearest_neighbours_Å": {"Rh–Br": 2.53, "Rh–I": 2.64}, "neighbours": {"Rh": "2 Br at 2.53 Å and 4 I (2 at 2.64 and 2 at 2.66 Å) [RhBr₂I₄ octahedron, angles 85 to 92°]", "I": "2 Rh at 2.64 and 2.66 Å (95° apart)", "Br": "2 Rh at 2.53 Å (94° apart)"}, "shortest_distances_of_other_pairs_Å": {"Rh–Rh": 3.72}, "lowest_mixture_of_other_formulas": [{"formula": "RhI3", "space_group": "C2/m", "share_of_atoms": 0.667, "formation_energy_eV_per_atom": -0.356, "structure_is_from": "the Materials Project"}, {"formula": "RhBr3", "space_group": "C2/m", "share_of_atoms": 0.333, "formation_energy_eV_per_atom": -0.563, "structure_is_from": "the Materials Project"}], "energy_above_that_mixture_meV_per_atom": 4}, "structure": {"cell": {"a": 6.719, "b": 11.364, "c": 6.748, "beta": 108.17}, "sites": [["Rh", "4g", 0, 0.1636, 0], ["I", "8j", 0.2451, 0.3255, 0.2326], ["Br", "4i", 0.2108, 0, 0.2241]], "relaxed_in": "r²SCAN+rVV10", "before_relaxation": {"source": "a calculated one, made by putting other elements into a structure from the Materials Project or the Crystallography Open Database and relaxing it with the learned potential PET-OMat", "space_group": "C2/m", "cell": {"a": 6.815, "b": 11.569, "c": 7.642, "beta": 105.11}, "sites": [["Rh", "4g", 0, 0.1639, 0], ["I", "8j", 0.235, 0.3223, 0.2035], ["Br", "4i", 0.192, 0, 0.1934]]}}, "notes_on_the_results": {"notes": ["DFT reaches this structure both by itself and after a learned potential has taken the relaxation's first steps. No distortion of lower symmetry was looked for, except any that an order of spins or orbitals brings, so the crystal may be unstable against one.", "Through its 4 I and 2 Br, Rh shares edges with 3 Rh.", "The strongest bonds, judged by their lengths, form layers, and the shortest contact between those is I–I at 3.98 Å.", "No moments survive from a start with parallel spins.", "The band gap is indirect, from a point near k = (0.26, 1, −0.21) to a point near k = (0.11, 1, 0.39). The least direct gap lies at a point near k = (0.06, 1, 0.41). Here k is in the reciprocal axes of the conventional cell.", "In our tests on compounds of Rh, Ir, Pd, Pt or Au with oxygen or a halogen, so narrow a gap in r²SCAN+rVV10 was typically 45 to 65% narrower than HSE06's, which may itself be too wide."]}, "run_times": {"relaxation_and_ground_state": ["r²SCAN+rVV10 single point, 3 runs (8 atoms): from 14 s (3×3×3 k-mesh) to 23 s (32 k-points, spin-polarised) on 4 vCPUs (Intel Xeon), summing to 59 s.", "r²SCAN+rVV10 relaxation, 3 runs (8 atoms): from 11 s (3×3×3 k-mesh, 2 steps) to 30 s (32 k-points, 7 steps) on 4 vCPUs (Intel Xeon), summing to 63 s.", "r²SCAN+rVV10 relaxation (8 atoms, 180 k-points, 4 steps): 15 s on 16 vCPUs (Intel Xeon).", "r²SCAN+rVV10 single point with band energies (8 atoms, 36 k-points, bands at 89 k-points): 12 s on 16 vCPUs (Intel Xeon).", "r²SCAN+rVV10 single point with band energies, 2 runs (8 atoms, 36 k-points): 24 s (bands at 63 k-points) and 29 s (bands at 35 k-points) on 4 vCPUs (Intel Xeon).", "r²SCAN+rVV10+SOC single point with band energies (8 atoms, 3×3×3 k-mesh, bands at 13 k-points): 7 s on 16 vCPUs (AMD EPYC).", "Together these used 21 vCPU-minutes."]}}